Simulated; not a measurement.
{"material": "amorphous SiO₂/largely crystalline HfO₂ with an oxide layer of Sr", "family": "dipole layers between amorphous silica and largely crystalline hafnia", "design": {"dopant": "Sr", "codopant": null, "share": 50}, "added_cations_1e14_per_cm2": {"Sr": 7.26}, "method": "Learned potentials made this structure. NEP89 quenched the two films, and PET-MAD relaxed them, and then, with every mass set to 25 u, melted the middle of the stack at 5000 K, held it at 3200 K for 4.5 ps, cooled it to 1400 K in 9 ps and then to 100 K, and relaxed it. r²SCAN at 500 eV (PAW, Γ point, dipole correction) then relaxed it for up to 12 steps, towards 0.12 eV/Å. Atoms tagged 0 stayed where the potentials put them, and those tagged 2 moved as one body. The undoped stacks' and crystalline oxides' values were calculated beforehand in the DFT code, with the same PAW files. A threshold shift is the vacuum step of a blank, which is the same stack with a layer of HfO₂, less this stack's.", "check_against_measurements": "This method missed its check: for six elements, differences between mean shifts were 0.32 V off, where 0.25 was allowed and predicting no change gives 0.44. That supports a large change's direction, and not its size. The other quantities are unchecked. Measured with Sr alone, in other stacks: the most negative of five caps of unknown dose (Kirsch et al., Applied Physics Letters, 2008), whose shifts were 0.25 to 0.6 V in size (Sivasubramani et al., VLSI Symposium 2007).", "limits": "There is no silicon channel, gate metal or fixed charge, and the layer was put at the interface by hand. The potentials have no explicit long-range electrostatics. PET-MAD's energies favour large dipoles more than r²SCAN's do, so it probably exaggerates differences between layers. The slab's free faces can set its gap. The melt's height is fixed by an assumed volume for each oxide, which the added thickness mostly repeats.", "note": "This is one small glass. Its step scatters from glass to glass by 0.6 to 1.2 V, depending on the layer, so only the mean of many is a prediction. A state's shares are as the DFT code divides it among the atoms, and another division would give other shares.", "zero_of_the_shifts": "The blank only adds HfO₂ to HfO₂, which should shift nothing, yet its vacuum step lies 0.26 ± 0.05 V from that of the stack with no layer, for an unknown cause. So the zero of these shifts is unsure by about that much, and those from the blank were mostly more negative than the measured ones.", "threshold_shift_of_all_cells_V": {"mean": -1.185, "standard_error": 0.085, "cells": 127, "mean_from_the_stack_with_no_layer": -0.909}, "r2SCAN": {"vacuum_step_hafnia_less_silica_eV": -0.273, "slab_gap_eV": 3.32, "highest_filled_state_shares": {"O": 0.94, "Si": 0.03, "Hf": 0.0, "Sr": 0.03}, "lowest_empty_state_shares": {"O": 0.64, "Si": 0.27, "Hf": 0.0, "Sr": 0.09}, "threshold_shift_V": -0.695, "largest_force_left_eV_per_angstrom": 0.097, "dopants": {"Sr": {"effective_coordination_number": 5.08, "oxygen_bond_angstrom": 2.512, "share_of_its_oxygens_on_Si": 0.54, "share_of_its_oxygens_on_Hf": 0.54}}, "Si_O_Si_bridges": 43, "oxygens_on_one_Si": 10, "O_O_bonds": 0}, "structure_from_the_learned_potentials": {"cell_angstrom": [10.5, 10.5, 29.0], "elements": "O O O Si O O Si O O Si Si Si O O Si Si O Si O Si O Si Si Si O O Si O Si O O O Si Si O O Si O O Si O O Si O O O O O O O O O O Si O Si Si O O Si O O O O O O O O Si O O O O Hf Hf O O O O O O O O Hf Hf O O Hf O O O Hf O O O O Hf Hf O O O O Hf O Hf O O O Hf O Hf Hf O O O O O Hf Hf Hf O O O Hf Hf O O Hf O Hf O O O Hf O Hf O O O O Hf O Hf O O O O O Sr Sr Sr Sr Sr O Sr Sr O O O Sr", "tags": "0110111100111100010000100000110111010111101111010000110011100111100010102121122122212112121111111122221112222122121112211221221112222211211222111111111111111111", "positions_angstrom": [[9.99, 1.163, 5.246], [6.842, 0.644, 10.965], [7.425, 8.84, 10.072], [6.334, 0.602, 7.036], [10.469, 8.431, 9.223], [7.319, 4.949, 12.929], [7.901, 3.745, 11.952], [9.921, 8.143, 12.822], [8.33, 4.993, 7.739], [7.31, 4.896, 9.003], [0.035, 1.492, 9.054], [3.69, 7.611, 9.187], [5.54, 8.752, 15.412], [0.541, 2.766, 9.9], [10.016, 8.405, 7.627], [2.273, 7.023, 6.856], [2.165, 5.665, 5.958], [6.709, 6.473, 13.237], [5.89, 4.426, 8.322], [10.462, 2.546, 6.035], [2.137, 4.033, 8.027], [7.879, 7.685, 5.813], [2.905, 2.638, 12.315], [8.198, 4.75, 6.122], [9.816, 9.944, 7.126], [5.176, 10.099, 6.484], [4.969, 8.501, 6.706], [7.59, 0.715, 6.018], [7.49, 0.698, 12.447], [7.192, 6.418, 9.479], [8.616, 7.689, 7.25], [0.35, 10.323, 14.022], [0.084, 3.797, 13.202], [6.991, 9.042, 14.72], [2.608, 6.528, 8.381], [7.551, 4.002, 10.359], [9.007, 10.452, 5.801], [0.617, 5.335, 13.374], [2.971, 3.058, 10.665], [7.71, 10.442, 9.797], [0.835, 9.727, 11.397], [3.49, 7.952, 6.262], [6.447, 7.554, 10.34], [7.499, 7.484, 14.241], [9.148, 0.729, 9.588], [6.788, 10.237, 13.549], [8.546, 9.016, 5.049], [9.491, 3.893, 11.941], [6.987, 0.029, 8.401], [0.841, 7.789, 6.905], [8.214, 6.169, 5.279], [1.482, 3.083, 5.675], [4.761, 7.237, 10.403], [10.284, 9.698, 12.682], [6.249, 7.796, 5.968], [5.566, 3.624, 6.923], [1.827, 3.822, 9.725], [6.832, 7.244, 11.854], [1.169, 0.309, 9.032], [2.477, 4.132, 6.443], [10.492, 2.224, 7.618], [7.376, 2.365, 12.7], [9.006, 0.197, 12.282], [2.637, 8.712, 9.755], [3.701, 3.799, 13.162], [5.664, 2.043, 7.236], [4.088, 3.887, 6.295], [4.992, 8.235, 8.295], [1.169, 9.437, 9.87], [6.736, 4.058, 5.875], [1.504, 5.225, 10.445], [9.41, 3.754, 5.692], [3.648, 0.434, 21.937], [9.017, 0.633, 19.766], [2.235, 5.69, 22.422], [1.197, 1.945, 16.554], [1.309, 2.836, 12.755], [8.856, 2.192, 23.902], [8.858, 9.188, 23.903], [2.439, 5.736, 20.309], [1.12, 0.441, 22.137], [6.371, 3.942, 22.137], [0.798, 9.191, 23.949], [6.298, 5.585, 18.357], [10.152, 0.44, 23.529], [9.906, 3.238, 14.523], [4.953, 5.72, 19.941], [2.236, 9.19, 22.422], [6.447, 2.002, 16.107], [8.857, 5.692, 23.904], [1.177, 9.192, 16.364], [8.855, 3.954, 19.847], [7.726, 2.215, 20.321], [5.018, 7.214, 17.858], [7.595, 5.642, 20.324], [8.162, 0.873, 18.026], [4.732, 6.836, 15.836], [6.598, 2.273, 17.972], [8.899, 7.435, 21.944], [3.606, 9.188, 23.895], [8.9, 0.436, 21.946], [0.798, 2.191, 23.95], [1.082, 5.969, 18.545], [2.503, 9.145, 20.283], [1.435, 1.948, 18.47], [6.372, 0.443, 22.136], [3.647, 3.938, 21.939], [1.119, 3.94, 22.134], [4.9, 7.44, 23.524], [2.519, 7.401, 18.252], [7.488, 9.191, 22.43], [2.234, 2.191, 22.421], [8.148, 9.257, 20.133], [6.046, 2.191, 23.95], [5.071, 9.033, 19.891], [0.289, 0.198, 18.961], [10.096, 5.541, 19.82], [4.899, 0.439, 23.522], [10.152, 3.94, 23.528], [1.456, 9.176, 18.239], [2.805, 2.162, 20.193], [1.121, 7.44, 22.136], [6.373, 7.442, 22.139], [3.627, 4.09, 19.79], [4.9, 3.94, 23.523], [6.046, 5.69, 23.951], [10.24, 2.553, 19.466], [3.897, 7.444, 19.757], [5.129, 3.663, 18.544], [7.486, 2.192, 22.429], [3.605, 2.188, 23.892], [3.606, 5.692, 23.894], [0.799, 5.689, 23.948], [10.152, 7.44, 23.528], [2.127, 4.031, 18.34], [8.836, 7.312, 19.772], [3.649, 7.436, 21.937], [0.305, 5.793, 16.819], [0.006, 7.853, 18.84], [8.897, 3.939, 21.946], [7.487, 5.691, 22.43], [6.046, 9.193, 23.95], [3.962, 0.207, 19.864], [5.842, 5.274, 16.351], [3.373, 1.216, 12.839], [8.15, 9.46, 15.722], [2.795, 0.323, 18.202], [7.764, 4.022, 18.174], [9.411, 1.162, 15.708], [2.96, 5.946, 12.727], [6.592, 9.297, 17.884], [10.093, 7.646, 15.307], [2.441, 0.306, 14.924], [5.468, 0.901, 18.842], [1.578, 4.247, 15.661], [10.067, 6.355, 11.26], [5.238, 6.263, 13.793], [3.008, 6.266, 15.267], [7.703, 7.089, 18.185], [5.705, 3.549, 14.539]]}, "structure_after_r2SCAN": {"cell_angstrom": [10.5, 10.5, 29.0], "elements": "O O O Si O O Si O O Si Si Si O O Si Si O Si O Si O Si Si Si O O Si O Si O O O Si Si O O Si O O Si O O Si O O O O O O O O O O Si O Si Si O O Si O O O O O O O O Si O O O O Hf Hf O O O O O O O O Hf Hf O O Hf O O O Hf O O O O Hf Hf O O O O Hf O Hf O O O Hf O Hf Hf O O O O O Hf Hf Hf O O O Hf Hf O O Hf O Hf O O O Hf O Hf O O O O Hf O Hf O O O O O Sr Sr Sr Sr Sr O Sr Sr O O O Sr", "tags": "0110111100111100010000100000110111010111101111010000110011100111100010102121122122212112121111111122221112222122121112211221221112222211211222111111111111111111", "positions_angstrom": [[9.99, 1.163, 5.246], [6.922, 0.691, 10.955], [7.454, 8.854, 10.052], [6.334, 0.602, 7.036], [10.477, 8.452, 9.218], [7.419, 5.014, 12.919], [8.011, 3.815, 11.943], [10.022, 8.24, 12.898], [8.33, 4.993, 7.739], [7.31, 4.896, 9.003], [0.071, 1.5, 9.051], [3.7, 7.607, 9.184], [5.686, 8.841, 15.363], [0.593, 2.757, 9.902], [10.016, 8.405, 7.627], [2.273, 7.023, 6.856], [2.165, 5.665, 5.958], [6.821, 6.542, 13.228], [5.89, 4.426, 8.322], [10.462, 2.546, 6.035], [2.137, 4.033, 8.027], [7.879, 7.685, 5.813], [3.016, 2.723, 12.258], [8.198, 4.75, 6.122], [9.816, 9.944, 7.126], [5.176, 10.099, 6.484], [4.969, 8.501, 6.706], [7.59, 0.715, 6.018], [7.602, 0.768, 12.42], [7.154, 6.426, 9.439], [8.616, 7.689, 7.25], [0.496, 10.482, 13.975], [0.217, 3.883, 13.14], [7.134, 9.118, 14.67], [2.608, 6.528, 8.381], [7.604, 4.032, 10.357], [9.007, 10.452, 5.801], [0.772, 5.408, 13.318], [3.055, 3.081, 10.598], [7.743, 10.456, 9.781], [0.903, 9.736, 11.373], [3.49, 7.952, 6.262], [6.468, 7.573, 10.325], [7.629, 7.555, 14.205], [9.182, 0.736, 9.554], [6.902, 10.291, 13.502], [8.546, 9.016, 5.049], [9.594, 4.013, 11.902], [6.987, 0.029, 8.401], [0.841, 7.789, 6.905], [8.214, 6.169, 5.279], [1.482, 3.083, 5.675], [4.77, 7.26, 10.412], [10.389, 9.785, 12.694], [6.249, 7.796, 5.968], [5.566, 3.624, 6.923], [1.867, 3.832, 9.718], [6.897, 7.278, 11.826], [1.201, 0.316, 8.991], [2.477, 4.132, 6.443], [10.492, 2.224, 7.618], [7.506, 2.429, 12.674], [9.118, 0.266, 12.248], [2.65, 8.721, 9.712], [3.796, 3.916, 13.07], [5.664, 2.043, 7.236], [4.088, 3.887, 6.295], [4.992, 8.235, 8.295], [1.195, 9.454, 9.842], [6.736, 4.058, 5.875], [1.54, 5.236, 10.424], [9.41, 3.754, 5.692], [3.95, 0.588, 21.852], [9.276, 0.788, 19.684], [2.538, 5.845, 22.337], [1.396, 2.08, 16.489], [1.414, 2.903, 12.672], [9.159, 2.346, 23.817], [9.161, 9.342, 23.818], [2.716, 5.896, 20.221], [1.423, 0.595, 22.052], [6.674, 4.096, 22.052], [1.101, 9.346, 23.864], [6.568, 5.726, 18.283], [10.455, 0.594, 23.444], [10.038, 3.335, 14.461], [5.225, 5.863, 19.864], [2.539, 9.345, 22.338], [6.678, 2.141, 16.022], [9.16, 5.846, 23.82], [1.386, 9.317, 16.305], [9.119, 4.11, 19.76], [7.995, 2.372, 20.236], [5.287, 7.361, 17.808], [7.865, 5.793, 20.232], [8.41, 1.004, 17.945], [4.883, 6.943, 15.825], [6.852, 2.417, 17.884], [9.202, 7.589, 21.86], [3.909, 9.342, 23.81], [9.203, 0.59, 21.861], [1.1, 2.346, 23.865], [1.352, 6.116, 18.474], [2.768, 9.295, 20.189], [1.686, 2.098, 18.397], [6.675, 0.597, 22.052], [3.949, 4.092, 21.854], [1.421, 4.095, 22.049], [5.202, 7.595, 23.439], [2.79, 7.551, 18.152], [7.79, 9.346, 22.345], [2.537, 2.346, 22.337], [8.413, 9.406, 20.046], [6.348, 2.345, 23.866], [5.323, 9.19, 19.812], [0.555, 0.347, 18.908], [10.366, 5.694, 19.743], [5.202, 0.594, 23.438], [10.455, 4.094, 23.443], [1.713, 9.324, 18.176], [3.072, 2.308, 20.106], [1.424, 7.594, 22.051], [6.676, 7.596, 22.054], [3.896, 4.24, 19.705], [5.202, 4.094, 23.438], [6.349, 5.844, 23.866], [10.491, 2.708, 19.36], [4.169, 7.588, 19.678], [5.393, 3.802, 18.473], [7.789, 2.346, 22.344], [3.907, 2.343, 23.808], [3.909, 5.846, 23.809], [1.102, 5.844, 23.864], [10.454, 7.594, 23.443], [2.393, 4.176, 18.255], [9.104, 7.46, 19.684], [3.951, 7.59, 21.853], [0.497, 5.91, 16.791], [0.272, 8.001, 18.758], [9.2, 4.093, 21.861], [7.79, 5.846, 22.346], [6.349, 9.347, 23.865], [4.215, 0.363, 19.775], [6.035, 5.4, 16.285], [3.523, 1.327, 12.812], [8.296, 9.562, 15.659], [3.048, 0.476, 18.102], [8.023, 4.163, 18.086], [9.572, 1.28, 15.662], [3.091, 6.078, 12.718], [6.833, 9.437, 17.833], [10.208, 7.787, 15.405], [2.587, 0.46, 14.908], [5.712, 1.049, 18.742], [1.701, 4.363, 15.592], [10.193, 6.48, 11.305], [5.352, 6.344, 13.782], [3.163, 6.35, 15.255], [7.986, 7.228, 18.085], [5.774, 3.652, 14.501]]}, "run_times": ["melt and quench of 2 cells with the learned potential PET-MAD, 64 runs (160 atoms): 2,060 to 5,392 s each on 4 vCPUs (AMD EPYC, Intel Xeon).", "r²SCAN relaxation, 127 runs (160 atoms): 83 to 706 s each on 16 vCPUs (AMD EPYC, Intel Xeon).", "HSE06 single point, 4 runs (160 atoms): 406 to 810 s each on 16 vCPUs (AMD EPYC, Intel Xeon)."]}